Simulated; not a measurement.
{"formula": "Hf3O", "space_group": "P6_322", "property": "optical response and colour of a metal", "method": {"name": "r²SCAN", "program": "dft", "known_error": "In our tests on 21 metals, its reflectance near 633 nm missed the measured one by 4 percentage points in the median, but by 19 to 28 in copper, TiN and AuAl₂, and in an earlier test by 38 in VN."}, "notes": ["The spectrum is that of independent particles, without local fields or spin–orbit coupling. The free electrons' damping isn't calculated, but taken as 0.1 eV. The transitions between bands are smeared by 0.1 eV, and their lifetimes, which would smooth peaks and dips, are left out.", "A reflectance is a flat surface's at normal incidence, and the colour is that of its mirror reflection in daylight. They and ε are means over polarisations. The film is free-standing and has that mean ε, and the sunlight is AM1.5G. The sphere is far smaller than the wavelength, and a value for a range is a mean over photon energy. The dip is the lowest clear local minimum from 390 to 750 nm, and its place is only rough.", "The lowest plasmon is taken as the first energy at which ε₁ rises through zero with an ε₂ under 2, or under 5 if that zero is sharp. The strongest peak of energy loss can lie far higher. Over 8 eV ε₁ often grazes zero, so the plasmon can be many eV wide, and another zero could have counted. Its energy hasn't been tested against measurement."], "caution": "The crystal's structure or ground state is in some doubt; see the notes after the results.", "structure": {"cell": {"a": 5.57, "c": 5.099}, "sites": [["Hf", "6g", 0.3363, 0, 0], ["O", "2c", "1/3", "2/3", 0.25]], "relaxed_in": "r²SCAN", "starting_structure": "a calculated one from the Alexandria database"}, "values": {"unscreened_plasma_energy_of_free_electrons_eV": 2.78, "least_unscreened_plasma_energy_over_polarisations_eV": 2.01, "polarisation_of_plasmon_and_onset": "along c", "lowest_plasmon_eV": 14.45, "interband_onset_eV": null, "reflectance_percent": {"450 nm": 51, "550 nm": 47, "633 nm": 46, "650 nm": 46}, "permittivity_at_633_nm": {"ε1": 6.7, "ε2": 17}, "dip_in_reflectance": {"wavelength_nm": 660, "reflectance_percent": 46}, "interband_ε2": {"0.5 eV": 38, "0.75 eV": 28, "1 eV": 24, "1.25 eV": 26, "1.5 eV": 23, "2 eV": 17, "3 eV": 16, "5 eV": 7.8}, "colour_CIELAB": {"L*": 74, "a*": 2, "b*": -4, "C*": 4}, "sunlight_absorbed_by_an_opaque_piece_percent": 49, "daylight_through_a_10_nm_film_percent": 26, "width_of_hyperbolic_range_eV": 0.0, "absorption_of_a_small_sphere_in_water_um2_per_um3": {"400 to 700 nm": 13, "700 to 1350 nm": 5.5}, "mean_interband_ε2_from_800_to_2500_nm": 27}, "ground_state": {"method": "r²SCAN", "program": "dft", "energy_above_hull_meV_per_atom": 12, "magnetic_order": "none"}, "notes_on_the_results": {"notes": ["The free electrons' plasma energy is 2.78 eV (2.0 across c and 3.9 along c). The plasmon is given for light polarised along c, where the crystal conducts best. That polarisation's ε₁ first rises through zero at 0.86 eV, but with an ε₂ of 21 that is too damped to count as a plasmon. The lowest zero that is sharp, or has little loss, is the plasmon at 14.45 eV.", "For light polarised along c, the ε₂ of the transitions between bands is already over 1 at 0.3 eV, the lowest energy that is looked at, so no onset is given. A clear window, in which it stays under 1 just above the plasmon, is looked for only where the plasmon lies under 5 eV.", "At 633 nm, depending on the polarisation, it reflects 43% across c and 51% along c, a contrast of 8 points.", "The absorption of a small sphere of it in water has no strong, clear peak between 0.5 and 5 eV, but rises to 57 μm² per μm³ by 5 eV. The sphere's plasmon needs ε₁ near −3.5 and a small ε₂.", "From 3.98 eV to 5.12 eV, ε₁ is negative for one polarisation and positive for another, and that is the widest of several such stretches. But to count as hyperbolic it has to be larger in size than ε₂ in both, and no such range is 0.05 eV wide. Within that stretch it comes nearest at 4.38 eV, where ε is 1.4 + 8.9i across c and −0.96 + 5.8i along c.", "The remaining notes are on the crystal's structure and ground state.", "Another structure of this formula, one built by analogy with a form of Zr₃O, in space group R-3c, lies 6 meV per atom below the crystal."]}, "run_times": {"this_property": ["r²SCAN single point with independent-particle optics (8 atoms, 576 k-points, 156 bands, k·p interpolation between the k-points): 96 s on 4 vCPUs (AMD EPYC)."]}}